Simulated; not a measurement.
{"formula": "CuGa2AsS2", "space_group": "I-4m2", "property": "point defect", "of": {"defect": "Mg on Cu's site"}, "method": {"name": "HSE06 supercell at one k-point, with the atoms held where r²SCAN left them after a search in PBEsol, and corrected for its size", "program": "VASP 6.6.1, with our DFT code for the band gap and the permittivities, and pydefect 0.10.1 for the correction"}, "notes": ["Only the nearest neighbours are listed, so longer bonds may be left out.", "A shallow level's depth isn't the hybrid's own, since the model takes its mass and permittivity from the study in r²SCAN.", "The remaining notes are on the crystal's structure and ground state.", "r²SCAN puts Cu's and Ag's filled d levels too high, so such a compound's gap is typically 0.6 to 1.1 eV too narrow, and can close."], "caution": "Some of these results are doubtful; see the notes after them.", "values": {"host_band_gap_eV": 1.16, "stable_charges": [1, 0], "transition_levels": [{"charges": "+1/0", "above_valence_band_eV": 1.15, "below_conduction_band_eV": 0.02, "kind": "shallow donor"}]}, "structure": {"cell": {"a": 3.841, "c": 16.24}, "sites": [["Cu", "2a", 0, 0, 0], ["Ga", "4e", 0, 0, 0.3393], ["As", "2c", 0, 0.5, 0.25], ["S", "4f", 0, 0.5, 0.5782]], "relaxed_in": "r²SCAN", "starting_structure": "a calculated one, made by putting other elements into a structure from the Materials Project or the Crystallography Open Database and relaxing it with the learned potential PET-OMat"}, "ground_state": {"method": "r²SCAN", "program": "our DFT code", "energy_above_hull_meV_per_atom": 39, "magnetic_order": "none"}, "notes_on_the_results": {"notes": ["Charges from +1 to −1 were calculated, in a supercell of 54 atoms whose images lie 11.5 Å apart. There, at one mean-value k-point, away from Γ, VASP relaxed eleven defect structures with PBEsol, and then, with r²SCAN, the best at each charge that the defect held. A relaxation stops, often at its first step in the second functional, once it is predicted to gain under 4 meV more in the first or 8 meV in the second, and that gain is counted. One that runs out of steps may have up to 50 meV left. The size correction (after Kumagai and Oba) uses a static permittivity of 9.9 to 11.4 by axis, from our DFT code's perturbation theory with r²SCAN. That functional gives this crystal a direct gap of only 0.40 eV, so the permittivity is a rough one, from a coarse k-mesh that avoids the points of high symmetry.", "VASP then ran HSE06 on two of the defect's structures and on the perfect cell, with the atoms held. Those are the states that were stable in r²SCAN or might become so, and the hybrid hasn't tested any other charge. The valence-band top is the perfect cell's highest level, moved by r²SCAN's step from its k-point to the true top, and the gap of 1.2 eV is HSE06's by our DFT code.", "As the Fermi level rises through the gap, the defect's charge goes from +1 to 0. (+1/0) is shallow: no deeper state of its electron was found, and a hydrogen-like model with a calculated band mass of 0.14 free-electron masses binds it by roughly 0.016 eV. No negative state was found to be stable in the gap.", "Counting from the valence-band top, the study from r²SCAN's energies, in the same gap, has (+1/0) shallow, about 0.016 eV from the conduction-band bottom by a hydrogen-like model.", "At a charge of +1, it has 4 S at 2.41 Å, where Cu had 4 S at 2.30 Å.", "At a charge of −1 the extra electrons spread widely from each of the search's usual starting structures that settled in PBEsol, whose conduction band lies too low. So four distorted starting structures were relaxed again at a k-point where that band lies 0.59 eV higher. The lowest structure that kept those electrons localised was relaxed in r²SCAN at the usual k-point, and kept them there too."], "on_the_method": {"known_error": "Twenty donors' levels were 0.13 eV from measured ones on average, but the eight deeper than 0.1 eV were 0.3 off and the worst 1.2."}}, "run_times": {"this_property": ["Our DFT code, r²SCAN single point (6 atoms, 72 k-points): 6 s on 4 vCPUs (AMD EPYC).", "Our DFT code, HSE06 single point (6 atoms, 147 k-points): 26 s on 16 vCPUs (AMD EPYC).", "Our DFT code, r²SCAN single point with band energies (6 atoms, 144 k-points, bands at 4 k-points): 7 s on 4 vCPUs (AMD EPYC).", "Our DFT code, r²SCAN DFPT permittivity and Born charges with their ground state (6 atoms, 64 k-points): 2.8 min on 4 vCPUs (AMD EPYC).", "Our DFT code, r²SCAN DFPT Γ-point phonons with their ground state (6 atoms, 64 k-points): 12 min on 4 vCPUs (AMD EPYC).", "pydefect, finite-size charge corrections, 12 runs: 2 to 3 s each on 4 vCPUs (AMD EPYC), summing to 25 s.", "Its runs, timed or not, include those on the perfect crystal, and the semilocal search for the defect's structures."]}}